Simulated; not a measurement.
{"formula": "Fe2Ni", "space_group": "Immm", "property": "plasma frequency and Fermi velocity", "method": {"name": "r²SCAN", "program": "The DFT code and BoltzTraP2 26.3.1", "known_error": "In our tests on 28 metals, its plasma frequencies missed the measured ones by 13% in the median and were mostly too high, most of all in the magnets Fe and FeSn, at 1.7 and 2.6 times the measured."}, "notes": ["BoltzTraP2 interpolated the bands from 2428 irreducible k-points. The sums over the Fermi surface are at 300 K, without spin–orbit coupling. The plasma frequency is Drude's, unscreened. All electrons are taken to have one mean free path λ, which isn't calculated. Correlations that make electrons heavier are left out.", "These are the figures of the magnetic order that is given, and can change much with that order.", "The remaining notes are on the crystal's structure and ground state.", "r²SCAN puts the magnetic metals Cr, Fe and Co too low in energy beside many of their compounds, so one that has been made can seem unstable, most of all where that element is among its competing phases.", "r²SCAN can give a metal moments that are too large, or that the real one lacks, and can choose the wrong order."], "values": {"plasma_frequency_eV": 6.74, "rms_fermi_velocity_1e5_m_per_s": 6.12, "resistivity_times_mean_free_path_1e-16_ohm_m2": 8.51, "lowest_plasma_frequency_eV": 6.42, "highest_plasma_frequency_eV": 7.04, "resistivity_times_mean_free_path_along_best_axis_1e-16_ohm_m2": 6.99, "resistivity_times_mean_free_path_along_worst_axis_1e-16_ohm_m2": 9.75, "spin_polarisation_of_current_percent": 65}, "structure": {"cell": {"a": 2.635, "b": 3.159, "c": 8.328}, "sites": [["Fe", "4i", 0, 0, 0.3348], ["Ni", "2a", 0, 0, 0]], "relaxed_in": "r²SCAN", "starting_structure": "a calculated one from the Alexandria database"}, "ground_state": {"method": "r²SCAN", "program": "dft", "energy_above_hull_meV_per_atom": 38, "magnetic_order": "ferromagnetic"}, "notes_on_the_results": {"notes": ["The plasma frequency is 7.04 eV along b, 6.75 along c and 6.42 along a, with a root mean square of 6.74.", "The resistivity times λ is 6.99 × 10⁻¹⁶ Ω m² along b, 9.37 along a and 9.75 along c, with a harmonic mean of 8.51.", "The mean plasma frequency is 6.12 eV for the majority spin and 2.84 eV for the minority spin, which add in squares. In these sums the two spins have 0.13 and 0.41 states per eV and atom, with root-mean-square velocities of 11.4 and 2.94 × 10⁵ m/s. With one relaxation time, the current's spin polarisation is 65%, in favour of the majority spin."]}, "run_times": {"this_property": ["r²SCAN single point with band energies, 7 runs (3 atoms, 6,480 k-points, spin-polarised): from 11 s (bands at 320 k-points) to 20 s (bands at 810 k-points) on 16 vCPUs (AMD EPYC), summing to 1.9 min.", "BoltzTraP2, band interpolation and Boltzmann transport, 3 runs (3 atoms, 7 bands): from 13 s (363 irreducible k-points) to 44 s (2,428 irreducible k-points) on 4 vCPUs (AMD EPYC), summing to 73 s.", "Together these used 35 vCPU-minutes."]}}